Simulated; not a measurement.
{"property": "XPS core-level shifts at a defect", "host": "4H-SiC", "formula": "SiC", "space_group": "P6_3mc", "defect": "an interstitial C next to an interstitial O", "symbol": "C_i–O_i(0)", "charge": 0, "series": ["Core-level shifts of O in 4H-SiC", "Core-level shifts of the host's atoms around an interstitial guest next to an interstitial C in 4H-SiC"], "method": "Every value is calculated by DFT, and not measured, in the plane-wave PAW program VASP 6.6.1. The cell has 160 sites, on a lattice from r²SCAN in our DFT code, with one mean-value k-point, a cutoff of 410 eV and the PAW files C, O and Si_GW. The start is the lowest state of this charge in an earlier search of many sites, shapes and spins, in r²SCAN and HSE06. Its relaxation is in the meta-GGA r²SCAN, as a closed shell. That state's bonds, charges and core levels are used to choose at most three atoms, within 5.5 Å of the defect. On that structure, r²SCAN, the screened hybrid HSE06 and the GGA PBEsol give each one's binding energy as the difference of two total energies (ΔSCF), without and with a whole core hole. Its electron leaves the cell, the valence electrons relax, and the atoms and the other core electrons are held. The hole has no spin, and there is no spin–orbit coupling. Such an energy holds a constant of the PAW file, so only its shift is given, from a reference in the same supercell. Our own code aligns each cell with the perfect one by its far atoms' core levels, and takes out the potential of a charged defect's images, as Kumagai and Oba's point charges (Phys. Rev. B 89, 195205) in the crystal's calculated static permittivity. Bader charges are from critic2, with the smooth valence density summed in the whole density's basins, so they can differ from all-electron ones. The warm-ups start from neutral atoms' density, which in a charged cell draws a harmless warning from VASP's mixer (BRMIX).", "definitions": "A positive shift is to a higher binding energy. It's that between two peaks of one sample, with one Fermi level, in the limit of few defects. A defect that moves the Fermi level also moves all the peaks together, which isn't counted. A charged defect's own potential is counted, with no screening by free carriers or by a nearby defect of the other sign. The initial-state part is from the Kohn–Sham core level in the ground state, and the screening part is the rest, which is negative where the electrons screen the hole better than at the reference. The final state is the one that an SCF with a closed shell reached, and there are no satellites, widths or intensities. Few atoms lie beside a dilute defect, so a shift doesn't show that its peak could be seen. A small v is a vacancy.", "lab_check": "This method missed its lab check, whose mark was a mean miss of 25%. On 36 shifts of a host's atom with one or two known bonds changed, r²SCAN's mean miss was 0.63 eV, or 56% of the measured shifts' mean size (59% in HSE06 and 52% in PBEsol). Of the 34 that were measured at 0.3 eV or more, it gave 33 the right sign and 1 almost no shift, but it gave the smaller shift of Si–H in silicon the wrong sign. All are lines of O, C, Si, Ge or As, so no metal's line was checked, and none was measured at a lone defect in a bulk crystal. They are of the same bond at a surface, at an interface or in a film, where its strain, screening and charge differ. Our shift was too large in 13 of the 14 where our defect was charged (mostly O–H), and too small in 15 of the 22 where it was neutral. On 6 shifts between two forms of a guest, mostly in heavily doped or implanted samples, r²SCAN's mean miss was 2.55 eV (89%), with every sign right. Most of that miss is from two shifts in SiO₂ between forms of opposite charge, which it made about 2.5 times too large.", "known_error": "In our tests in r²SCAN, a cell about twice as large moved 35 shifts at 16 charged defects by a mean 0.02 eV (1.5% of their mean size) and at most 0.08, and 12 shifts at 6 neutral ones by a mean 0.04 eV (6%) and at most 0.15, at a deep defect in silicon. A cutoff of 600 eV with harder PAW files for the light elements moved 20 shifts by a mean 0.01 eV (0.7%). Like atoms' core levels in the perfect cells differ by up to 0.04 eV, and mostly by under 0.01, so a shift of under 0.1 eV means little. Searching 61 defects again, with three times the random moves, found a lower state at 7 of their 183 stable charges (4%).", "notes": ["In our tests on a few gas molecules, the frozen core of this PAW file for Si made Si 2p shifts about 10% larger than all-electron ΔSCF's in PySCF with bonds to F or Cl, and about 20% with bonds to O."], "lines": [{"line": "O 1s", "atom": "O2", "which": "the defect's own O", "neighbours_in_r²SCAN": "1 C at 1.48 Å and 2 Si at 1.66 to 1.74 Å", "Bader_charge_in_r²SCAN_e": -1.5, "against": "the line of O_C(+2) in the same crystal", "shift_eV": {"r²SCAN": -1.03, "HSE06": -1.0, "PBEsol": -0.86}, "agreement_between_methods": "The three methods agree on the sign. They span 0.17 eV, or 18% of their mean size.", "parts_in_r²SCAN_eV": {"initial_state": -1.81, "screening": 0.78}, "alignment_and_images_included_in_r²SCAN_eV": -0.57, "reference_sites_in_r²SCAN": [{"neighbours": "4 Si at 2.00 to 2.02 Å", "Bader_charge_e": -1.66}]}, {"line": "C 1s", "atom": "C1", "which": "part of the defect itself, on no site of C's own or sharing one", "neighbours_in_r²SCAN": "2 C at 1.52 to 1.53 Å and 2 Si at 1.72 to 2.01 Å", "Bader_charge_in_r²SCAN_e": -1.23, "against": "the mean line of C's sites in the perfect crystal", "shift_eV": {"r²SCAN": -0.39, "HSE06": -0.45, "PBEsol": -0.29}, "agreement_between_methods": "The three methods agree on the sign. They span 0.16 eV, or 42% of their mean size.", "parts_in_r²SCAN_eV": {"initial_state": -0.33, "screening": -0.06}, "alignment_and_images_included_in_r²SCAN_eV": 0.1, "reference_sites_in_r²SCAN": [{"share": 0.5, "neighbours": "4 Si at 1.88 to 1.90 Å", "Bader_charge_e": -2.73, "shift_from_the_mean_eV": -0.03}, {"share": 0.5, "neighbours": "4 Si at 1.89 Å", "Bader_charge_e": -2.73, "shift_from_the_mean_eV": 0.03}]}, {"line": "Si 2p", "atom": "Si5", "which": "the Si whose bonds the defect changes most, or one of several such, which is on or near a site of its own, 1.7 Å from the nearest part of the defect", "neighbours_in_r²SCAN": "1 O at 1.66 Å and 3 C at 1.84 to 1.86 Å", "Bader_charge_in_r²SCAN_e": 2.84, "against": "the line of Si on the same kind of site in the perfect crystal", "shift_eV": {"r²SCAN": 0.72, "HSE06": 0.74, "PBEsol": 0.66}, "shift_from_the_mean_line_of_all_its_sites_eV": {"r²SCAN": 0.74, "HSE06": 0.76, "PBEsol": 0.68}, "agreement_between_methods": "The three methods agree on the sign. They span 0.08 eV, or 11% of their mean size.", "parts_in_r²SCAN_eV": {"initial_state": 0.57, "screening": 0.15}, "alignment_and_images_included_in_r²SCAN_eV": 0.1, "reference_sites_in_r²SCAN": [{"share": 0.5, "neighbours": "4 C at 1.88 to 1.89 Å", "Bader_charge_e": 2.74, "shift_from_the_mean_eV": -0.02}, {"is_this_atom's": true, "share": 0.5, "neighbours": "4 C at 1.89 to 1.90 Å", "Bader_charge_e": 2.73, "shift_from_the_mean_eV": 0.02}]}], "structure_in_r²SCAN": {"shape": "One C lies between the sites, with 2 C at 1.52 to 1.53 Å and 2 Si at 1.72 to 2.01 Å. One O lies 0.85 Å from a 4-fold site of C, with 1 C at 1.48 Å and 2 Si at 1.66 to 1.74 Å. Those two atoms are 2.24 Å apart. Of the host's other atoms, these have drawn apart: Si–C from 1.90 to 2.90 Å and Si–C from 1.89 to 2.69 Å. The site of C that holds C and O is of kind 1 of 2, which has 4 Si at 1.88 to 1.90 Å in the perfect crystal.", "largest_force_eV_per_Å": 0.03, "triplet_above_the_closed_shell_at_this_structure_and_k_point_eV": 1.76, "nearest_and_most_shifted_atoms": {"columns": "atom, x, y and z (Å from the defect's middle), Bader charge (e), and initial-state shift (eV; C 1s, O 1s and Si 2p) from its own site in the perfect crystal, or for one of the defect's own atoms from its reference", "rows": ["C1 -0.194 -0.253 1.075 -1.23 -0.33", "O2 0.194 0.253 -1.074 -1.50 -1.81", "C3 0.219 0.954 0.232 -0.94 +1.78", "C4 0.282 -0.873 2.382 -2.06 -0.16", "Si5 0.203 0.727 -2.662 +2.84 +0.57", "Si6 0.109 -1.284 -0.268 +2.86 -0.10", "Si7 -1.335 -0.038 2.713 +2.78 -0.26", "C8 0.195 -1.080 -3.098 -2.72 +0.10", "Si9 -1.412 1.799 0.372 +2.75 -0.28", "C10 -1.386 1.800 2.231 -2.75 -0.43", "Si11 1.844 1.787 0.366 +2.75 -0.26", "Si12 1.818 -0.042 2.849 +2.76 -0.35", "C13 1.768 -1.959 -0.514 -2.75 +0.17", "C14 -1.459 -2.057 -0.614 -2.79 -0.23", "C15 -1.329 1.684 -2.996 -2.75 +0.20", "Si16 -2.800 -0.980 0.212 +2.72 +0.13", "C17 3.254 0.808 -0.405 -2.72 +0.28", "C18 -1.371 -0.053 4.663 -2.73 -0.47"]}, "references": {"O_C(+2)": "One O lies on a 4-fold site of C, with 4 Si at 2.00 to 2.02 Å. The site of C that holds O is of kind 1 of 2, which has 4 Si at 1.88 to 1.90 Å in the perfect crystal."}, "primitive_cell_Å": ["3.0779 0.0000 0.0000", "-1.5390 2.6655 0.0000", "0.0000 0.0000 10.0772"], "supercell_matrix": [[0, 4, 0], [2, -1, -1], [-5, -2, 0]], "nearest_image_Å": 12.3}, "run_times": ["r²SCAN relaxation in VASP, with core levels and a triplet's single point, 2 runs (160 to 162 atoms): 586 to 726 s each on 16 vCPUs (AMD EPYC, Intel Xeon).", "r²SCAN relaxation of the perfect cell in VASP, with core levels and Bader charges (160 atoms): 369 s on 16 vCPUs (AMD EPYC).", "r²SCAN single point in VASP, and its Bader charges in critic2, 3 runs (160 to 162 atoms): 228 to 310 s each on 16 vCPUs (AMD EPYC).", "r²SCAN single points without a core hole and with each, in VASP, from a semilocal warm-up, 4 runs (160 to 162 atoms): 379 to 752 s each on 16 vCPUs (AMD EPYC).", "HSE06 single point without a core hole, in VASP, from a semilocal warm-up, 3 runs (160 to 162 atoms): 651 to 770 s each on 16 vCPUs (AMD EPYC).", "HSE06 single point with a core hole, in VASP, from a semilocal warm-up, 8 runs (160 to 162 atoms): 397 to 757 s each on 16 vCPUs (AMD EPYC, Intel Xeon).", "PBEsol single points without a core hole and with each, in VASP, from a semilocal warm-up, 4 runs (160 to 162 atoms): 113 to 273 s each on 16 vCPUs (AMD EPYC).", "PBEsol single point without a core hole, in VASP, from a semilocal warm-up (160 atoms): 72 s on 16 vCPUs (AMD EPYC)."]}